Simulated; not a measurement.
{"formula": "Sr3V2O8", "space_group": "R-3m", "property": "electronic permittivity and Born charges", "method": {"name": "HSE06 perturbation theory, with the ions held, on the structure from r²SCAN", "program": "dft", "known_error": "In our tests of HSE06 on 19 crystals without moments, the electronic permittivity was typically 2% from the measured one, and at worst 35% too low."}, "notes": ["The indices and the reflectance, at normal incidence, hold well below the gap and above the vibrations, and the polarisability is by Clausius and Mossotti's relation. A single permittivity is a mean over directions, and the single index and the reflectance follow from the mean electronic permittivity. The principal indices are listed lowest first, and the birefringence is their spread.", "Tensors have x along a and y in the plane of a and b, and a Born tensor is that of the atom at its site's listed position, with a row for each direction of the field. An element's sites are numbered in the structure's order.", "The remaining notes are on the crystal's structure and ground state.", "In our tests on thirteen oxides of pentavalent V, the gap in r²SCAN was from 13% narrower than the measured one to 30% wider, and more often wider."], "caution": "Some of these results are doubtful; see the notes after them.", "structure": {"cell": {"a": 5.609, "c": 20.119}, "sites": [["Sr", "3a", 0, 0, 0], ["Sr", "6c", 0, 0, 0.202], ["V", "6c", 0, 0, 0.4061], ["O", "6c", 0, 0, 0.3219], ["O", "18h", 0.1659, 0.8341, 0.5652]], "relaxed_in": "r²SCAN", "starting_structure": "a calculated one from the Open Quantum Materials Database"}, "values": {"electronic_permittivity": 3.45, "refractive_index": 1.86, "principal_refractive_indices": [1.851, 1.851, 1.87], "birefringence": 0.019, "reflectance_below_the_gap": 0.09, "electronic_polarisability_Å3_per_formula_unit": 19.6, "electronic_permittivity_tensor": [[3.43, 0, 0], [0, 3.43, 0], [0, 0, 3.5]], "born_charges_e": [{"site": "Sr1", "mean": 2.58, "tensor": [[2.79, 0, 0], [0, 2.79, 0], [0, 0, 2.17]]}, {"site": "Sr2", "mean": 2.87, "tensor": [[2.63, 0, 0], [0, 2.63, 0], [0, 0, 3.37]]}, {"site": "V", "mean": 3.55, "tensor": [[3.5, 0, 0], [0, 3.5, 0], [0, 0, 3.65]]}, {"site": "O1", "mean": -1.81, "tensor": [[-1.01, 0, 0], [0, -1.01, 0], [0, 0, -3.43]]}, {"site": "O2", "mean": -1.97, "tensor": [[-2.64, 0.81, 0.57], [0.81, -1.7, -0.33], [0.58, -0.34, -1.56]]}]}, "ground_state": {"method": "r²SCAN", "program": "dft", "energy_above_hull_meV_per_atom": 0, "magnetic_order": "none"}, "notes_on_the_results": {"notes": ["The structure's stability wasn't tested in HSE06. In r²SCAN a vibration at Γ is imaginary, at 67i cm⁻¹.", "The remaining notes are on the crystal's structure and ground state.", "The crystal's relaxation began in space group C2 with 13 atoms in the primitive cell, and ended within 0.03 Å of the higher symmetry of space group R-3m."]}, "run_times": {"this_property": ["HSE06 single point (13 atoms, 16 k-points): 11 s on 16 vCPUs (AMD EPYC).", "HSE06 DFPT permittivity and Born charges with their ground state (13 atoms, 16 k-points): 2.6 min on 16 vCPUs (AMD EPYC).", "Together these used 45 vCPU-minutes."]}}